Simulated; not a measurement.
{"formula": "Zr5Pb3", "space_group": "P6_3/mcm", "property": "relaxed structure and ground state", "method": {"name": "r²SCAN+D3", "program": "dft", "in_general": "The crystal is relaxed with density functional theory in a plane-wave PAW code, using r²SCAN+D3, with spin. That is r²SCAN, a meta-GGA functional, with the D3(BJ) correction for dispersion forces. DFT starts from a learned potential's guess (PET-MAD or PET-OMat) where that lies near the starting structure, and from the starting structure too where the guess goes far. A few collinear magnetic orders are tried wherever a moment survives, and the relaxation keeps the starting symmetry unless such an order lowers it. All this is at 0 K, for perfectly ordered crystals, without zero-point energy, spin–orbit coupling or a Hubbard U. D3 adds an attraction between pairs of atoms, whose strength goes by their elements and their numbers of neighbours. It is used with Becke–Johnson damping and without its three-body term. D4 has one, but its pair terms differ too, since they depend on charges and have other fitted numbers. In the binding between layers, chains or molecules, that difference outweighed the triples in about half of 38 crystals that we compared. For some elements the pairs' strength can change abruptly with the number of neighbours, which put steps of up to 75 meV per atom in the energies of their measured crystals as we scaled the cells. Such steps turned up with Cr, Mn, Fe, Co, Ni, Ge, Mo, Tc, Ru, Pd, In, Sn, W, Re, Tl and Pb, though seldom with some of them."}, "notes": ["The dispersion term of r²SCAN+D3 can change abruptly with an atom's number of neighbours. As we scaled measured crystals' cells, this put steps of up to 6 meV per atom in the energies of some with Pb. We didn't check this crystal or its elements' references for such a step. One could make its cell and energy wrong."], "values": {"volume_Å3_per_atom": 23.23, "density_g_per_cm3": 9.63, "formation_energy_eV_per_atom": -0.395, "band_gap_eV": 0.0, "magnetic_order": "none"}, "structure": {"cell": {"a": 8.582, "c": 5.827}, "sites": [["Zr", "4d", "1/3", "2/3", 0], ["Zr", "6g", 0.2467, 0, 0.25], ["Pb", "6g", 0.6094, 0, 0.25]], "relaxed_in": "r²SCAN+D3", "starting_structure": "a measured one from the Crystallography Open Database", "before_relaxation": {"space_group": "P6_3/mcm", "cell": {"a": 8.529, "c": 5.852}, "sites": [["Zr", "4d", "1/3", "2/3", 0], ["Zr", "6g", 0.25, 0, 0.25], ["Pb", "6g", 0.61, 0, 0.25]]}}, "measured": ["Measured at an unlisted temperature: a = 8.529 Å and c = 5.852 Å (Monatshefte für Chemie 84, 169, 1953; COD 1522609). The relaxed volume is 0.8% larger. In the measured cell, the relaxed fractional coordinates put every atom within 0.03 Å of its measured place."], "notes_on_the_results": {"notes": ["Relaxed Zr₅Pb₃: space group P6_3/mcm, 16 atoms in the primitive cell, 23.23 Å³ per atom, 9.63 g/cm³", "Neighbours: Zr1 has 8 Zr (2 at 2.91 and 6 at 3.60 Å) and 6 Pb at 3.02 Å. Zr2 has 5 Pb (2 at 2.94, 1 at 3.11 and 2 at 3.16 Å) and 10 Zr (8 at 3.60 and 2 at 3.67 Å). Pb has 9 Zr at 2.94 to 3.16 Å and 2 Pb at 3.47 Å.", "Formation energy: −0.395 eV per atom, from ω-Zr (space group P6/mmm; r²SCAN+D3 puts this form 16 meV per atom lower than hcp Zr) and fcc Pb (space group Fm-3m).", "Magnetism: no moments. No lower state came from starting with parallel or opposed spins.", "Band gap (r²SCAN+D3): none, so it is a metal. The density of states at the Fermi level, averaged over about 0.1 eV, is 0.55 per eV per atom."]}, "run_times": {"this_calculation": ["r²SCAN+D3 single point, 9 runs (16 atoms): from 13 s (96 k-points, light settings) to 60 s (96 k-points, spin-polarised, light settings) on 4 vCPUs (Intel Xeon), summing to 4.6 min.", "r²SCAN+D3 single point, 3 runs (16 atoms, 96 k-points, spin-polarised, light settings): 19 to 39 s each on 16 vCPUs (AMD EPYC), summing to 89 s.", "r²SCAN+D3 relaxation (16 atoms, 175 k-points, 5 steps): 8 s on 16 vCPUs (AMD EPYC).", "r²SCAN+D3 single point with band energies (16 atoms, 175 k-points, bands at 78 k-points): 14 s on 16 vCPUs (AMD EPYC).", "s-dftd3, D3 dispersion energies at several volumes (16 atoms): 1 s on 4 vCPUs (AMD EPYC).", "Together these used 48 vCPU-minutes."]}}